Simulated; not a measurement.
{"formula": "RbK2AgO2", "space_group": "Pnnm", "property": "band gap under pressure", "method": {"name": "r²SCAN, from cells of slightly less and more volume with the shape and atoms relaxed, at 0 K", "program": "dft", "known_error": "In our tests of r²SCAN on nine mostly stiff crystals without moments, the gap's dE/d ln V was on average 1.0 eV from the measured one and its dE/dP 7 meV per GPa, though a soft crystal's error per GPa can be many times that."}, "notes": ["The remaining notes are on the crystal's structure and ground state.", "r²SCAN puts Cu's and Ag's filled d levels too high, so such a compound's gap is typically 0.8 to 1.5 eV too narrow, and can close."], "values": {"gap_slope_with_pressure_meV_per_GPa": 128, "gap_slope_with_log_volume_eV": -3.09, "least_direct_gap_slope_with_log_volume_eV": -3.68, "hydrostatic_bulk_modulus_GPa": 24.1}, "structure": {"cell": {"a": 5.861, "b": 11.004, "c": 4.338}, "sites": [["Rb", "2a", 0, 0, 0], ["K", "4g", 0.3908, 0.2408, 0], ["Ag", "2c", 0, 0.5, 0], ["O", "4g", 0.2448, 0.629, 0]], "relaxed_in": "r²SCAN", "starting_structure": "a calculated one, made by putting other elements into a structure from the Materials Project or the Crystallography Open Database and relaxing it with the learned potential PET-OMat"}, "ground_state": {"method": "r²SCAN", "program": "dft", "energy_above_hull_meV_per_atom": 5, "band_gap_eV": 2.09, "magnetic_order": "none"}, "notes_on_the_results": {"notes": ["With 2% less and more volume (steps of 0.02 in ln V), and the shape and atoms relaxed, the pressure changes by +0.50 and −0.46 GPa, which is a bulk modulus of 24.1 GPa. Each 1% of volume changes a by 0.41%, b by 0.41% and c by 0.18%.", "The r²SCAN gap changes by +63 meV when squeezed and by −61 meV when stretched, so dE/d ln V is −3.09 eV and dE/dP is 128.4 meV per GPa.", "The least direct gap changes by +74 meV when squeezed and by −73 meV when stretched, so its dE/d ln V is −3.68 eV and its dE/dP is 152.9 meV per GPa."]}, "run_times": {"this_property": ["r²SCAN relaxation in a fixed cell, 8 runs (12 atoms, 140 k-points): from 5 s (1 step) to 42 s (3 steps) on 16 vCPUs, summing to 2.0 min.", "r²SCAN single point with band energies (12 atoms, 40 k-points, bands at 81 k-points): 10 s on 16 vCPUs (Intel Xeon).", "r²SCAN single point with band energies, 2 runs (12 atoms): 15 s (32 k-points, bands at 23 k-points) and 15 s (36 k-points, bands at 40 k-points) on 4 vCPUs (Intel Xeon).", "Together these used 36 vCPU-minutes."]}}